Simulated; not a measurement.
{"guest": "In", "face": "CoAl(110)", "about": "In in place of Al, from the face inwards. That bears on whether it gathers at the face of a growing film of CoAl, or is buried in it. The face was cut from the crystal with a = 2.84 Å, with Al and Co outermost. It's the face that NiAl and RhAl have lowest in rev-vdW-DF2, and its surface energy is 5% above that of CoAl's own lowest, (210), at the middle of the film's range of chemical potentials. In r²SCAN+rVV10 a thinner clean slab has a lower magnetic state, which isn't used.", "method": "Plane-wave PAW DFT in VASP 6.6.1, with its usual datasets at 450 eV. rev-vdW-DF2 made the structures, from the proposals of the learned potential PET-MAD. RPBE, BEEF-vdW and r²SCAN+rVV10 are single points on those, with all lengths scaled to each one's own lattice. The face is an ideal one, in a small cell with no other defect, and energies are electronic unless they say otherwise. The slab is Al36Co36, 10.1 Å thick with its lowest 24 atoms held, in a cell of 0.68 nm² by 23.5 Å. Its k-mesh is 3×3 for structures and 4×4 shifted for energies, which are extrapolated from a Gaussian smearing of 0.2 eV, and have a dipole correction. The slab's runs have no spin, and each state was tested for a magnet from one start in rev-vdW-DF2. Against rev-vdW-DF2's, lengths are +1.3% in RPBE, +0.7% in BEEF-vdW, -0.7% in r²SCAN+rVV10. The guest is counted from InH3 less 3/2 H2, in the gas, and the atom that it replaces from solid Al, which needn't be in equilibrium with this compound.", "search": "One Al atom was replaced in each of 3 of its planes. At each site, PET-MAD relaxed 32 starts up to 1.5 Å off the site, and DFT the lowest one or two that stayed within 2.4 Å of it and left the other atoms on theirs. Any structure in which whole planes of the film had slid was set aside, even if lower, since these values are for the unfaulted film. The guest may be lower between the atoms, on top of the face, or where a neighbour has filled the site, none of which is sought here, and nor is any barrier.", "known_errors": ["Our check against measurements, mostly quoted ones, had only lone atoms in pure metals, with no halogen and only two on a lattice site. It added the interstitials' zero-point energies. For the deepest H's energy against the enthalpy of solution in the bulk, in 14 cases (H), rev-vdW-DF2 was off by a mean 0.11 eV (24% of their mean size), and by 21% in the changes between them, which met our mark. The first figure is 42% in RPBE, 52% in BEEF-vdW and 23% in r²SCAN+rVV10. For the face's state against the deepest, beside the enthalpy of segregation, in 15 cases (C, S, Si and H), rev-vdW-DF2 was off by a mean 0.29 eV (23% of their mean size), and by 56% in the changes between them, which missed our mark. The first figure is 25% in RPBE, 25% in BEEF-vdW and 30% in r²SCAN+rVV10. Those on a lattice site were off by 0.70 eV (50%) and 0.75 eV (79%), against measurements that we had marked beforehand as weak.", "In random samples, the differences between a case's states and tops moved by a mean 0.01 eV (1% of their mean size) and at most 0.10 eV, in 174 cases, with two more k-points each way in rev-vdW-DF2. Lone atoms' formation energies then moved by a mean 0.01 eV (1% of their mean size) and at most 0.14 eV, in 171 cases. The Bader charges' grid wasn't tested.", "Our DFT code, a second code with its own datasets, differed on the energies between states and tops by a mean 0.02 eV (1% of their mean size) and at most 0.14 eV, in 122 cases, and in r²SCAN+rVV10 by a mean 0.02 eV (1% of their mean size) and at most 0.15 eV, in 122 cases. It didn't repeat the formation energies.", "On lattice sites, a larger slab moved those differences in rev-vdW-DF2 by a mean 0.11 eV (13% of their mean size) and at most 0.53 eV, in 18 cases, and the formation energies by a mean 0.09 eV (5% of their mean size) and at most 0.59 eV, in 20 cases.", "Between the atoms, a larger slab moved those differences in rev-vdW-DF2 by a mean 0.08 eV (4% of their mean size) and at most 0.37 eV, in 9 cases, and the formation energies by a mean 0.05 eV (4% of their mean size) and at most 0.20 eV, in 9 cases.", "With three times the starts, on the same potential, 1 of 119 states and 1 of 15 tops were new or over 0.05 eV lower."], "sites": [{"site_under_the_outermost_atoms_Å": 0.0, "the_guest_lies": "in the site", "formation_energy_eV": {"rev-vdW-DF2": -1.62, "RPBE": -1.21, "BEEF-vdW": -1.51, "r²SCAN+rVV10": -1.57, "range": "0.41 eV, 28% of their mean size", "signs": "agree"}, "energy_over_that_at_4.1_Å_eV": {"rev-vdW-DF2": -1.68, "RPBE": -1.72, "BEEF-vdW": -1.77, "r²SCAN+rVV10": -1.83, "range": "0.15 eV, 9% of their mean size", "signs": "agree"}, "in_rev-vdW-DF2": {"move_off_the_site_Å": 0.49, "height_over_the_clean_face's_outermost_atoms_Å": 0.49, "nearest_neighbours_Å": {"Co": [2.59, 2.59, 2.6, 2.6, 2.98, 2.98], "Al": [2.9, 2.91]}, "bader_charge_e": 0.2, "largest_move_of_a_film_atom_Å": 0.05, "it_and_its_neighbours_Å": "In 0.00 0.00 0.49; Co 1.44 2.05 -0.20; Co -1.44 -2.05 -0.20; Co 2.41 -0.69 -0.20; Co -2.41 0.69 -0.20; Al -0.95 2.70 -0.02; Al 0.95 -2.70 -0.02; Co -0.47 1.33 -2.13; Co 0.47 -1.34 -2.13"}}, {"site_under_the_outermost_atoms_Å": 2.1, "the_guest_lies": "in the site", "formation_energy_eV": {"rev-vdW-DF2": 0.02, "RPBE": 0.46, "BEEF-vdW": 0.22, "r²SCAN+rVV10": 0.23, "range": "0.44 eV, 189% of their mean size", "signs": "too near zero to tell"}, "energy_over_that_at_4.1_Å_eV": {"rev-vdW-DF2": -0.05, "RPBE": -0.04, "BEEF-vdW": -0.04, "r²SCAN+rVV10": -0.03, "range": "0.02 eV, of values near zero", "signs": "too near zero to tell"}, "in_rev-vdW-DF2": {"move_off_the_site_Å": 0.06, "height_over_the_clean_face's_outermost_atoms_Å": -2.06, "nearest_neighbours_Å": {"Co": [2.49, 2.49, 2.52, 2.52, 2.53, 2.53, 2.56, 2.56], "Al": [2.87, 2.87, 2.89, 2.89, 2.95, 2.95]}, "bader_charge_e": 0.18, "largest_move_of_a_film_atom_Å": 0.16, "it_and_its_neighbours_Å": "In 0.00 0.00 -2.06; Co 0.50 -1.42 -0.08; Co -0.50 1.42 -0.08; Co 1.44 2.07 -2.12; Co -1.44 -2.07 -2.12; Co -2.43 0.70 -2.12; Co 2.43 -0.70 -2.12; Co -0.48 1.37 -4.17; Co 0.48 -1.37 -4.17; Al -0.96 2.70 -2.09; Al 0.96 -2.70 -2.09; Al 1.91 0.67 -4.13; Al -1.91 -0.67 -4.13; Al 1.90 0.67 0.09; Al -1.90 -0.67 0.09"}}, {"site_under_the_outermost_atoms_Å": 4.1, "the_guest_lies": "in the site", "formation_energy_eV": {"rev-vdW-DF2": 0.06, "RPBE": 0.5, "BEEF-vdW": 0.26, "r²SCAN+rVV10": 0.26, "range": "0.44 eV, 163% of their mean size", "signs": "agree"}, "in_rev-vdW-DF2": {"move_off_the_site_Å": 0.04, "height_over_the_clean_face's_outermost_atoms_Å": -4.08, "nearest_neighbours_Å": {"Co": [2.52, 2.52, 2.52, 2.52, 2.53, 2.53, 2.54, 2.54], "Al": [2.87, 2.87, 2.87, 2.87, 2.89, 2.89]}, "bader_charge_e": 0.16, "largest_move_of_a_film_atom_Å": 0.13, "it_and_its_neighbours_Å": "In 0.00 0.00 -4.08; Co 1.45 2.06 -4.11; Co -1.45 -2.06 -4.11; Co -2.43 0.69 -4.11; Co 2.43 -0.69 -4.11; Co -0.49 1.38 -2.03; Co 0.49 -1.39 -2.03; Co 0.49 -1.37 -6.17; Co -0.49 1.37 -6.17; Al 0.96 -2.70 -4.09; Al -0.96 2.70 -4.09; Al 1.91 0.67 -2.05; Al -1.91 -0.67 -2.05; Al -1.91 -0.67 -6.15; Al 1.91 0.67 -6.15"}}], "doubts": ["Some of these results are doubtful; see the notes after them."], "notes_on_the_results": {"doubts": ["The state at 2.1 Å may be a magnet, as its test with spin gave no usable energy."]}, "run_times": ["rev-vdW-DF2 single points on a crystal at several volumes in VASP, 2 runs (1 to 2 atoms): 338 to 364 s each on 16 vCPUs (AMD EPYC).", "RPBE single points on a crystal at several volumes in VASP, 2 runs (1 to 2 atoms): 19 to 24 s each on 16 vCPUs (AMD EPYC).", "BEEF-vdW single points on a crystal at several volumes in VASP, 2 runs (1 to 2 atoms): 347 to 388 s each on 16 vCPUs (AMD EPYC).", "r²SCAN+rVV10 single points on a crystal at several volumes in VASP, 2 runs (1 to 2 atoms): 83 to 100 s each on 16 vCPUs (AMD EPYC).", "a search with the learned potential PET-MAD, 4 runs (72 atoms): 39 to 66 s each on 16 vCPUs (AMD EPYC, Intel Xeon).", "rev-vdW-DF2 relaxation of a slab in VASP, with the learned potential PET-MAD choosing the steps, 5 runs (72 atoms): 421 to 926 s each on 16 vCPUs (AMD EPYC).", "rev-vdW-DF2 single point on a slab in VASP, with Bader's charges by critic2, 4 runs (72 atoms): 486 to 723 s each on 16 vCPUs (AMD EPYC, Intel Xeon).", "RPBE, BEEF-vdW and r²SCAN+rVV10 single points on a slab in VASP, 4 runs (72 atoms): 2,743 to 4,017 s each on 16 vCPUs (AMD EPYC).", "rev-vdW-DF2 test for spin in VASP, 4 runs (72 atoms): 4,205 to 10,888 s each on 16 vCPUs (AMD EPYC, Intel Xeon).", "rev-vdW-DF2 relaxation of a molecule, and its single points in four functionals, in VASP, 2 runs (2 to 4 atoms): 132 to 344 s each on 16 vCPUs (AMD EPYC)."]}